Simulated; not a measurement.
{"formula": "CsAuBrCl2", "space_group": "I4/mmm", "property": "Bader charges", "method": {"name": "r²SCAN+rVV10, with Bader's analysis of the density", "program": "our DFT code", "known_error": "In our tests on over 100 crystals, our DFT code's and VASP's mean charges of an element differed by 0.01 e in the median, and by about 0.3 e at most, in perchlorates, where our DFT code's match a calculation with all the electrons."}, "notes": ["Sites are numbered by element in the order of the structure's list, and are given only where an element's atoms differ by 0.05 e or more.", "A Bader charge is not an oxidation state: in a salt it's usually smaller, and in an alloy it also counts how the atoms share the space.", "Our own script averages the atoms' charges, and gives any maximum of the density on a bond between two like atoms of a non-metal or metalloid to those atoms.", "The values leave out spin–orbit coupling."], "caution": "The crystal's structure or ground state is in some doubt; see the notes after the results.", "values": {"mean_charges_e": {"Cs": 0.88, "Au": 0.55, "Br": -0.48, "Cl": -0.48}, "charges_of_unlike_sites_e": {"Au1": 0.37, "Au2": 0.73}, "mean_basin_volumes_Å3": {"Cs": 38.7, "Au": 20.6, "Br": 34.8, "Cl": 29.7}}, "structure": {"cell": {"a": 7.409, "c": 11.186}, "sites": [["Cs", "4d", 0, 0.5, 0.25], ["Au", "2a", 0, 0, 0], ["Au", "2b", 0, 0, 0.5], ["Br", "4e", 0, 0, 0.2177], ["Cl", "8h", 0.2763, 0.2763, 0]], "relaxed_in": "r²SCAN+rVV10", "starting_structure": "a calculated one from the Open Quantum Materials Database"}, "ground_state": {"method": "r²SCAN+rVV10", "program": "our DFT code", "energy_above_hull_meV_per_atom": 15, "magnetic_order": "none"}, "notes_on_the_results": {"notes": ["The remaining notes are on the crystal's structure and ground state.", "In our tests on compounds of Rh, Ir, Pd, Pt or Au with oxygen or a halogen, so narrow a gap in r²SCAN+rVV10 was typically 45 to 65% narrower than HSE06's, which may itself be too wide."]}, "run_times": {"this_property": ["Our DFT code, r²SCAN+rVV10 single point with Bader charges (10 atoms, 5×5×5 k-mesh): 24 s on 4 vCPUs (Intel Xeon)."]}}